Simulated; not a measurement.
{"formula": "Cs2ThPuS4", "space_group": "P2/m", "property": "orbital make-up of the electronic states", "method": {"name": "r²SCAN+rVV10, with Löwdin's projections of the states", "program": "our DFT code", "known_error": "In our tests on 61 crystals, our DFT code and VASP agreed within 0.05 eV on a centre and 1 point on a share nine times in ten, but another choice of orbitals often changes a share by 10 to 60% of itself, and typically moves a centre by 0.1 eV, or by 0.3 for an early metal's d and 0.7 for a metal's p."}, "notes": ["Our DFT code projects the states on free atoms' orbitals, made orthogonal by Löwdin's method, and our own script averages over energy, so counts and shares are approximate.", "A shell's centre is the mean energy of the middle 80% of its filled states, over all its element's atoms, and its marks are the means around their 10% and 90% points. Its count includes its share of the bonds, so a formally empty shell has one too.", "Energies are from the Fermi level, and states are counted down to −12 eV, or −17 for Cs 5p, Th 6d, Pu 6d and S 3p. A shell may have gaps between its marks, so its centre is a mean and needn't be a level. Weight in a distant band can pull a mark far out, and the centre too.", "In reality the 5f states of Pu are much changed by spin–orbit coupling and by correlation, which are left out, so their figures are only a rough guide.", "Densities of states are of both spins, and are converged to about 5%, except beside narrow peaks and in dips. Those at the Fermi level are averaged over about 0.1 eV, so beside a steep edge they take in its tail.", "The empty d shell of Cs isn't projected on, though those of Ca, Sr and Ba are. So the other atoms' figures take in part of that weight, and can read up to about a fifth higher than they would beside one of those three.", "The rest of the states lies in shells that aren't named, such as most elements' outer s, or in no orbital, as between the atoms. Most metals' empty p shells aren't projected on, so their neighbours' counts and shares take in part of that weight.", "The d shells of Th and Pu are wide enough to take in part of the neighbours' states, so their weight in the filled states and at the Fermi level can be too high.", "The f shell of Th is empty in the free atom, so its count is mixed in from other states, and its weight in the filled states and at the Fermi level depends much on the projection.", "These states are calculated without spin–orbit coupling, which would split Cs 5p, Th 5f and Th 6d.", "The remaining notes are on the crystal's structure and ground state.", "A partly filled 5f shell has several states in r²SCAN, and a calculation can end in one that is up to 0.1 eV per atom above the lowest, with another gap and another ranking of the magnetic orders. In our tests, r²SCAN's volumes for metals with moments on plutonium ran from 6% too small to 10% too large.", "The ground state's moments on plutonium are the spins alone, without the orbital moments that spin–orbit coupling brings. The real moments on plutonium, and their order, may be quite different, and in many such metals they vanish.", "DFT can miss strong correlation in the 5f bands of plutonium, so the real states at the Fermi level may be quite different.", "r²SCAN+rVV10 can give a metal moments that are too large, or that the real one lacks, and can choose the wrong order."], "caution": "The crystal's structure or ground state is in some doubt; see the notes after the results.", "values": {"filled_shells": {"Cs 5p": {"electrons_per_atom": 5.9, "centre_eV": -10.44, "lower_mark_eV": -11.0, "upper_mark_eV": -10.1}, "Th 6d": {"electrons_per_atom": 2.3, "centre_eV": null, "lower_mark_eV": null, "upper_mark_eV": -1.9}, "Th 5f": {"electrons_per_atom": 0.6, "centre_eV": -3.48, "lower_mark_eV": -4.5, "upper_mark_eV": -1.3}, "Pu 6d": {"electrons_per_atom": 1.8, "centre_eV": null, "lower_mark_eV": null, "upper_mark_eV": -2.2}, "Pu 5f": {"electrons_per_atom": 5.5, "centre_eV": -0.74, "lower_mark_eV": -1.9, "upper_mark_eV": -0.1}, "S 3p": {"electrons_per_atom": 4.7, "centre_eV": -4.04, "lower_mark_eV": -5.1, "upper_mark_eV": -3.3}}, "states_at_the_fermi_level_per_eV_per_atom": 0.4, "mean_states_per_eV_per_atom_in_ranges_from_the_fermi_level": {"−1.5 to 0 eV": 0.5, "−0.3 to 0 eV": 0.77, "0 to 0.3 eV": 0.33, "0 to 1.5 eV": 0.9}, "shares_at_the_fermi_level_percent": {"Pu 5f": 63, "Th 6d": 11, "Pu 6d": 10, "S 3p": 3, "Th 5f": 3, "the rest": 9}, "states_at_the_fermi_level_per_eV_per_atom_of_its_element": {"Th 6d": 0.34, "Th 5f": 0.094, "Pu 6d": 0.33, "Pu 5f": 2.02, "S 3p": 0.027}}, "structure": {"cell": {"a": 7.244, "b": 4.185, "c": 8.391, "beta": 106.66}, "sites": [["Cs", "1a", 0, 0, 0], ["Cs", "1e", 0.5, 0.5, 0], ["Th", "1f", 0, 0.5, 0.5], ["Pu", "1g", 0.5, 0, 0.5], ["S", "2m", 0.2245, 0, 0.6883], ["S", "2n", 0.2634, 0.5, 0.3139]], "relaxed_in": "r²SCAN+rVV10", "starting_structure": "a calculated one from the Alexandria database"}, "ground_state": {"method": "r²SCAN+rVV10", "program": "our DFT code", "energy_above_hull_meV_per_atom": 26, "magnetic_order": "antiferromagnetic"}, "notes_on_the_results": {"notes": ["Part of Th 6d lies far down, among the s bands, which pull its lower mark down to −13.6 eV, and can pull its centre too, which comes out at −5.35 eV, so neither is given as a value.", "Part of Pu 6d lies far down, among the s bands, which pull its lower mark down to −13.7 eV, and can pull its centre too, which comes out at −5.81 eV, so neither is given as a value.", "Within 1.5 eV of the Fermi level the density of states, per eV and atom and averaged over about 0.1 eV, is highest (2.01) at the upper end of that range. Unaveraged, it is under 0.002, as in a gap or a very light band, from about −2.97 to −1.37 eV.", "The remaining notes are on the crystal's structure and ground state.", "Spin–orbit coupling takes the ground state's density of states at the Fermi level from 0.40 to 0.66 per eV per atom. So large a change may come from a sharp peak, and is then unreliable."]}, "run_times": {"this_property": ["Our DFT code, r²SCAN+rVV10 single point with density of states (16 atoms, 135 k-points, 576-point k-mesh for the density of states, spin-polarised): 12 min on 16 vCPUs (Intel Xeon)."]}}